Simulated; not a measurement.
{"formula": "LiBaAs2", "space_group": "Pnma", "property": "relaxed structure and formation energy", "method": {"name": "r²SCAN+rVV10", "program": "dft"}, "notes": ["A learned potential took the relaxation's first steps, and DFT finished it. No distortion of lower symmetry was looked for, except any that an order of spins or orbitals brings, so the crystal may be unstable against one.", "The hull is built from a list of measured and predicted phases of these elements, in the same method. Most of those were relaxed by a learned potential and then loosely by DFT, which in a few left the potential's cell as it was.", "The states at the Fermi level are averaged over about 0.1 eV.", "A label such as As1 counts that element's sites, in the structure's order.", "The formation energy is relative to bcc Li, bcc Ba and grey As.", "Our list of phases has no other structure of this formula, so none was compared."], "structure": {"cell": {"a": 7.703, "b": 4.629, "c": 11.167}, "sites": [["Li", "4c", 0.0149, 0.25, 0.1192], ["Ba", "4c", 0.1318, 0.25, 0.6271], ["As", "4c", 0.1938, 0.25, 0.3331], ["As", "4c", 0.199, 0.25, 0.915]], "relaxed_in": "r²SCAN+rVV10", "before_relaxation": {"source": "a calculated one from the Alexandria database", "space_group": "Pnma", "cell": {"a": 7.85, "b": 4.62, "c": 11.307}, "sites": [["Li", "4c", 0.0147, 0.25, 0.1202], ["Ba", "4c", 0.1303, 0.25, 0.6277], ["As", "4c", 0.1928, 0.25, 0.3323], ["As", "4c", 0.1954, 0.25, 0.9163]]}}, "values": {"formation_energy_eV_per_atom": -0.964, "energy_above_hull_meV_per_atom": 57, "cohesive_energy_eV_per_atom": 3.46, "band_gap_eV": 0.0, "states_at_fermi_level_per_eV_per_atom": 0.2, "unenhanced_sommerfeld_coefficient_mJ_per_K2_per_mol_of_atoms": 0.47, "density_g_per_cm3": 4.91, "volume_Å3_per_atom": 24.89, "magnetic_order": "none", "dimensions_of_bonding": 3, "is_polar": false, "nearest_neighbours_Å": {"Li–As": 2.53, "As–As": 2.62, "Ba–As": 3.26}, "neighbours": {"Li": "5 As at 2.53 to 2.87 Å", "Ba": "9 As at 3.26 to 3.56 Å and 2 Li at 3.57 Å", "As1": "2 Li at 2.53 and 2.76 Å, 2 As at 2.62 Å and 5 Ba (1 at 3.32, 2 at 3.44 and 2 at 3.53 Å)", "As2": "2 As at 2.62 Å, 3 Li (1 at 2.69 and 2 at 2.87 Å) and 4 Ba (1 at 3.26, 1 at 3.37 and 2 at 3.56 Å)"}, "shortest_distances_of_other_pairs_Å": {"Li–Li": 3.54}, "lowest_mixture_of_other_formulas": [{"formula": "Li2BaAs2", "space_group": "I4/mmm", "share_of_atoms": 0.625, "formation_energy_eV_per_atom": -1.038, "structure_is_from": "OQMD"}, {"formula": "BaAs2", "space_group": "Pc", "share_of_atoms": 0.375, "formation_energy_eV_per_atom": -0.992, "structure_is_from": "the Materials Project"}], "energy_above_that_mixture_meV_per_atom": 57}, "notes_on_the_results": {"notes": ["Through its 5 As, Li shares faces with 3 Ba, edges with 2 Li and 4 Ba, and corners with 4 Li (Li–As–Li 108 to 132°) and 5 Ba. Through its 9 As, Ba shares faces with 3 Li and 6 Ba, edges with 4 Li and 4 Ba, and corners with 5 Li and 4 Ba.", "The relaxed crystal is itself among the listed phases, one from Alexandria.", "No moments survive from a start with parallel spins."], "on_the_method": {"known_error": "On compounds with a large volume per atom in our tests, it missed measured formation enthalpies by 0.06 eV per atom and volumes by 1.7% on average. Its competing phases and elements may have used any of our builds. Put on one zero, their energies agreed within 0.13 meV per atom in nine of ten, but about one magnetic run in fifty ended in another state."}}, "run_times": {"relaxation_and_ground_state": ["The learned potential PET-MAD, first guess at the structure, which DFT may not use (16 atoms): 11 s on 4 vCPUs (AMD EPYC).", "r²SCAN+rVV10 single point, 2 runs (16 atoms): 25 s (96 k-points, light settings) and 26 s (30 k-points, spin-polarised) on 4 vCPUs (Intel Xeon).", "r²SCAN+rVV10 single point, 2 runs (16 atoms): 15 s (240 k-points) and 26 s (96 k-points, spin-polarised, light settings) on 16 vCPUs (Intel Xeon).", "r²SCAN+rVV10 relaxation, 2 runs (16 atoms, 7 steps): 16 s (96 k-points) and 26 s (240 k-points) on 16 vCPUs (Intel Xeon).", "r²SCAN+rVV10 single point with band energies (16 atoms, 120 k-points, bands at 102 k-points): 24 s on 16 vCPUs (Intel Xeon).", "Together these used 33 vCPU-minutes."]}}